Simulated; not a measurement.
{"formula": "BaNiSi", "space_group": "Cmce", "property": "relaxed structure and formation energy", "method": {"name": "r²SCAN", "program": "dft", "known_error": "On alloys and other crystals with few anions or none in our tests, it missed measured formation enthalpies by 0.05 eV per atom and volumes by 1.5% on average. Its competing phases and elements may have used one too. Put on one zero, their energies agreed within 0.13 meV per atom in nine of ten, but about one magnetic run in fifty ended in another state."}, "notes": ["A learned potential took the relaxation's first steps, and DFT finished it. No distortion of lower symmetry was looked for, except any that an order of spins or orbitals brings, so the crystal may be unstable against one.", "The hull is built from a list of measured and predicted phases of these elements, in the same method. Most of those were relaxed by a learned potential and then loosely by DFT, which in a few left the potential's cell as it was.", "In our tests the cohesive energies of 22 transition metals missed by 0.4 eV per atom on average, and a compound carries its elements' errors in proportion.", "The states at the Fermi level are averaged over about 0.1 eV.", "The formation energy is relative to bcc Ba, ferromagnetic fcc Ni and diamond Si."], "caution": "Some of these results are doubtful; see the notes after them.", "values": {"formation_energy_eV_per_atom": -0.531, "energy_above_hull_meV_per_atom": 7, "cohesive_energy_eV_per_atom": 4.32, "band_gap_eV": 0.0, "states_at_fermi_level_per_eV_per_atom": 0.78, "unenhanced_sommerfeld_coefficient_mJ_per_K2_per_mol_of_atoms": 1.84, "density_g_per_cm3": 5.1, "volume_Å3_per_atom": 24.31, "magnetic_order": "none", "dimensions_of_bonding": 3, "is_polar": false, "nearest_neighbours_Å": {"Ni–Si": 2.21, "Ba–Si": 3.4}, "neighbours": {"Ba": "6 Si (4 at 3.40 and 2 at 3.68 Å), 6 Ni (2 at 3.42, 2 at 3.58 and 2 at 3.59 Å) and 5 Ba (1 at 3.89 and 4 at 3.97 Å)", "Ni": "3 Si (1 at 2.21 and 2 at 2.25 Å), 1 Ni at 2.56 Å and 6 Ba (2 at 3.42, 2 at 3.58 and 2 at 3.59 Å)", "Si": "3 Ni (1 at 2.21 and 2 at 2.25 Å) and 6 Ba (4 at 3.40 and 2 at 3.68 Å)"}, "shortest_distances_of_other_pairs_Å": {"Si–Si": 3.7}, "lowest_mixture_of_other_formulas": [{"formula": "BaNi2Si2", "space_group": "Cmcm", "share_of_atoms": 0.417, "formation_energy_eV_per_atom": -0.594, "structure_is_from": "the Materials Project"}, {"formula": "BaNi2Si", "space_group": "Pmmn", "share_of_atoms": 0.333, "formation_energy_eV_per_atom": -0.467, "structure_is_from": "OQMD"}, {"formula": "Ba2Si", "space_group": "Pnma", "share_of_atoms": 0.25, "formation_energy_eV_per_atom": -0.448, "structure_is_from": "the Materials Project"}], "energy_above_that_mixture_meV_per_atom": -16}, "structure": {"cell": {"a": 10.244, "b": 7.551, "c": 7.543}, "sites": [["Ba", "8d", 0.1899, 0, 0], ["Ni", "8f", 0, 0.1196, 0.3802], ["Si", "8f", 0, 0.1731, 0.6733]], "relaxed_in": "r²SCAN", "before_relaxation": {"source": "a guess, made by putting other elements into another crystal's structure, and relaxing or resizing it with learned potentials", "space_group": "Cmce", "cell": {"a": 10.203, "b": 7.532, "c": 7.537}, "sites": [["Ba", "8d", 0.1907, 0, 0], ["Ni", "8f", 0, 0.1211, 0.3791], ["Si", "8f", 0, 0.1722, 0.6721]]}}, "notes_on_the_results": {"notes": ["The crystal lies 7 meV per atom above another structure of this formula, one from our own calculations in space group C2/m. That structure has a formation energy of −0.538 eV per atom and 27.5 Å³ per atom, and is listed with 6 atoms in its primitive cell. On its own mesh of k-points, that structure's gap is zero in r²SCAN.", "The relaxed crystal is itself among the listed phases, one built by analogy with a form of BaPdP.", "No lower state came from starting with parallel or opposed spins."]}, "run_times": {"relaxation_and_ground_state": ["The learned potential PET-OMat, first guess at the structure, which DFT may not use (12 atoms): 9 s on 4 vCPUs (AMD EPYC).", "r²SCAN single point, 7 runs (12 atoms): from 14 s (128 k-points, light settings) to 38 s (128 k-points, spin-polarised, light settings) on 4 vCPUs (AMD EPYC), summing to 3.2 min.", "r²SCAN single point, 4 runs: from 9 s (12 atoms, 128 k-points, spin-polarised, light settings) to 22 s (24 atoms, 64 k-points, spin-polarised, light settings) on 16 vCPUs (AMD EPYC), summing to 55 s.", "r²SCAN relaxation (12 atoms, 128 k-points, 4 steps): 11 s on 16 vCPUs (AMD EPYC).", "r²SCAN single point with band energies (12 atoms, 144 k-points, bands at 172 k-points): 18 s on 16 vCPUs (AMD EPYC).", "Together these used 36 vCPU-minutes."]}}